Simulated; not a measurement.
{"material": "amorphous Ge₅₀Se₅₀", "family": "selector and phase-change alloys", "design": {"base": "Ge", "second": "Se", "second_percent": 50, "third": null, "third_percent": 0, "fourth": null, "fourth_percent": 0}, "nominal_atomic_percent": {"Ge": 50.0, "Se": 50.0}, "method": "One cell of this glass, which learned potentials quenched from the melt and DFT then relaxed. One cell's values scatter about the glass's. The melts were cooled under a load, which was chosen to bring six trial glasses near their measured densities. So fast a quench leaves more disorder than a real glass has, and the composition may really crystallise or unmix. VASP then calculated the cells in r²SCAN+rVV10 at one k-point, without spin. A cell counts as relaxed if no force is over 0.15 eV/Å. A learned potential proposes how the ions follow a strain or a field, and directions in which it slides are pinned. That can leave one cell's modulus a fifth too high. The moduli are Voigt's averages, an upper bound. Neighbours are counted within 0.4 Å of the sum of their covalent radii but not across four-membered rings, and their means are over the atoms. The mean bond length averages each kind of bond's median. The formation energy is from the elements' crystals and molecules, whose runs had their own cutoff and k-meshes, with no correction. The electrons' responses are plain r²SCAN's. The spectrum is of independent electrons on a finer mesh, with the empty bands raised by HSE06's shift. Tauc's line is fitted where α is 100,000 to 400,000 per cm. The index is at 1550 nm, from that spectrum alone. The index leaves out the defects' absorption, below the Tauc gap or under 0.25 eV in r²SCAN. A nearly gapless cell's index can be a fifth from the others'.", "check_against_measurements": {"summary": "Against measurements on chalcogenide films and glasses, this method's mean error, and its root-mean-square error in a change, were: density 3% low and 4% (32 cases, and 1 with no value); Young's modulus 14% low and 20% (32 cases); index 7% high and 11% (18 cases); dielectric constant κ 4% high and 24% (8 cases, and 2 with no value); Tauc gap 22% low and 29% (27 cases). Over amorphous materials of all sorts, they were 1% high and 2% for 50 bond lengths, and 1% high and 13% for 53 coordination numbers. Between like materials the Tauc gap did no better than predicting no change. There were too few cases to judge dielectric constant κ. No formation energy or thermal conductivity was compared.", "properties": {"density": {"bar": "met", "least_change_taken_as_resolved": "10%"}, "Young's modulus": {"bar": "missed, with an error in a change of 20%, against a bar of 13% and 44% for predicting no change", "least_change_taken_as_resolved": "22%"}, "refractive index": {"bar": "missed, with an error in a change of 11%, against a bar of 3.5% and 22% for predicting no change", "least_change_taken_as_resolved": "13%"}, "mean bond length": {"bar": "missed, with an error in a change of 2.7% among films, against a bar of 2% and 22% for predicting no change", "least_change_taken_as_resolved": "4%"}, "mean coordination number": {"bar": "missed, with an error in a change of 13% (15% among films), against a bar of 10% and 69% for predicting no change", "least_change_taken_as_resolved": "17%"}}, "failed": {"Tauc gap, between like materials": "an error in a change of 29%, against a bar of 9% and 24% for predicting no change"}}, "atoms_in_the_cell": {"Ge": 50, "Se": 50}, "density_g_per_cm3": 4.858, "youngs_modulus_gpa": 29.317, "mean_coordination": 3.02, "mean_bond_length_angstrom": 2.522, "formation_energy_ev_per_atom": -0.118, "static_dielectric_constant": 22.97, "refractive_index": 3.56, "tauc_gap_ev": 0.952, "bulk_modulus_gpa": 23.164, "shear_modulus_gpa": 11.372, "electronic_dielectric_constant": 11.205, "hse06_gap_between_levels_at_gamma_ev": 1.023, "failures": [], "structure_from_the_learned_potential": {"cubic_cell_side_angstrom": 13.801, "positions_angstrom": {"Ge": [[6.113, 4.656, 1.289], [8.463, 9.44, 9.772], [1.504, 4.99, 5.76], [2.901, 5.268, 7.82], [10.123, 3.4, 8.381], [9.584, 1.69, 3.656], [8.111, 9.577, 6.473], [10.513, 5.377, 5.024], [7.025, 4.866, 3.532], [2.473, 9.645, 13.657], [4.636, 12.479, 0.445], [2.975, 6.512, 11.209], [2.761, 11.37, 1.647], [5.847, 7.292, 8.001], [10.463, 9.452, 2.314], [11.87, 12.739, 2.066], [4.723, 2.706, 0.968], [4.775, 3.441, 10.486], [9.365, 13.097, 8.995], [12.092, 1.374, 6.839], [3.374, 4.102, 4.378], [5.286, 5.547, 5.113], [1.579, 0.632, 13.141], [10.501, 6.811, 9.107], [6.754, 12.402, 11.519], [0.313, 7.353, 10.83], [11.914, 11.196, 5.78], [4.308, 11.978, 4.779], [1.101, 8.639, 7.431], [12.15, 7.908, 13.476], [0.74, 10.457, 12.088], [2.542, 5.385, 13.689], [8.056, 11.651, 1.858], [3.801, 1.821, 5.36], [6.61, 12.94, 5.146], [7.271, 2.279, 11.162], [13.352, 8.797, 1.74], [12.748, 13.122, 10.936], [11.581, 1.103, 0.68], [6.571, 7.032, 12.749], [7.658, 0.064, 2.994], [13.252, 7.3, 3.762], [12.911, 4.316, 5.34], [1.129, 13.314, 5.722], [5.986, 0.594, 1.197], [9.95, 5.599, 1.149], [12.704, 2.671, 11.713], [3.938, 11.045, 10.422], [3.9, 13.68, 8.246], [0.182, 11.241, 2.314]], "Se": [[8.584, 7.332, 10.739], [13.023, 1.951, 4.747], [11.432, 7.688, 5.233], [13.175, 5.07, 2.963], [7.218, 0.415, 9.533], [8.448, 12.09, 6.598], [0.314, 10.752, 4.69], [7.593, 0.478, 13.106], [13.499, 2.457, 0.377], [4.648, 6.465, 0.842], [8.184, 9.71, 3.215], [8.738, 6.44, 3.233], [1.558, 7.333, 5.109], [9.749, 2.48, 1.302], [3.879, 10.123, 3.365], [10.776, 12.662, 4.159], [10.993, 0.747, 12.124], [12.685, 5.895, 12.301], [10.17, 9.192, 8.104], [2.235, 4.306, 9.889], [5.135, 4.404, 7.291], [13.512, 6.905, 8.5], [9.248, 5.384, 7.284], [7.48, 2.815, 4.481], [0.754, 1.111, 10.824], [12.947, 13.057, 7.472], [2.265, 1.554, 7.197], [2.715, 3.37, 2.177], [1.729, 7.785, 1.134], [12.46, 9.341, 11.502], [6.454, 9.809, 8.499], [9.687, 1.499, 6.986], [6.425, 10.847, 0.187], [3.038, 11.757, 6.822], [5.323, 7.842, 5.578], [1.444, 10.929, 9.906], [3.381, 0.133, 3.653], [3.282, 7.575, 8.627], [3.57, 2.968, 12.685], [5.422, 5.833, 10.843], [10.276, 11.485, 0.669], [3.738, 12.975, 12.087], [7.872, 4.895, 13.488], [13.653, 12.386, 13.198], [12.524, 3.138, 8.419], [9.819, 8.065, 0.239], [5.701, 0.901, 6.623], [4.115, 9.05, 12.037], [9.094, 11.32, 11.073], [9.352, 3.603, 10.587]]}}, "structure_relaxed_by_dft": {"cubic_cell_side_angstrom": 13.735, "positions_angstrom": {"Ge": [[6.094, 4.601, 1.17], [8.683, 9.26, 9.925], [1.476, 4.988, 5.691], [2.969, 5.268, 7.691], [9.853, 3.283, 8.175], [9.416, 1.602, 3.606], [8.642, 9.424, 6.73], [10.351, 5.305, 4.879], [7.041, 4.835, 3.427], [2.387, 9.604, 13.562], [4.58, 12.324, 0.463], [3.048, 6.475, 11.04], [2.626, 11.293, 1.613], [5.945, 7.262, 7.962], [10.412, 9.525, 2.244], [11.949, 13.019, 2.378], [4.702, 2.639, 0.837], [4.721, 3.266, 10.39], [9.62, 12.918, 9.392], [11.982, 1.315, 6.745], [3.359, 4.161, 4.26], [5.282, 5.625, 4.957], [1.35, 0.65, 13.144], [10.673, 6.428, 9.175], [6.721, 12.112, 11.564], [0.262, 7.221, 10.856], [11.895, 11.129, 6.12], [4.272, 12.11, 4.597], [0.979, 8.552, 7.423], [11.903, 7.962, 13.46], [0.678, 10.602, 12.063], [2.535, 5.368, 13.679], [7.964, 11.654, 2.027], [3.755, 1.867, 5.197], [6.583, 12.632, 5.333], [7.009, 1.9, 11.027], [13.146, 8.84, 1.774], [12.495, 13.215, 10.745], [11.305, 1.175, 0.382], [6.655, 7.02, 12.522], [7.388, 0.04, 3.181], [13.143, 7.297, 3.737], [12.765, 4.333, 5.326], [1.061, 13.165, 5.57], [5.911, 0.494, 1.232], [9.967, 5.226, 0.991], [12.868, 2.866, 11.474], [3.913, 11.011, 10.31], [3.809, 0.059, 8.111], [0.093, 11.21, 2.46]], "Se": [[8.69, 7.115, 10.809], [12.874, 1.985, 4.652], [11.308, 7.623, 5.182], [13.146, 5.073, 2.931], [7.149, 0.034, 9.471], [9.327, 11.76, 7.166], [0.418, 10.623, 4.745], [7.581, 0.315, 13.067], [13.437, 2.491, 0.259], [4.653, 6.458, 0.817], [8.259, 9.748, 3.413], [8.766, 6.38, 2.955], [1.526, 7.358, 5.077], [9.481, 2.715, 1.316], [3.86, 10.144, 3.303], [10.828, 12.574, 4.47], [10.871, 1.249, 11.55], [12.419, 5.907, 12.339], [10.553, 8.855, 8.469], [2.262, 4.265, 9.723], [5.23, 4.482, 7.139], [13.395, 6.696, 8.477], [9.205, 5.423, 7.173], [7.659, 3.014, 4.723], [0.788, 1.065, 10.686], [13.03, 13.06, 7.546], [2.19, 1.687, 7.014], [2.69, 3.462, 2.03], [1.552, 7.709, 0.989], [12.482, 9.272, 11.446], [6.758, 9.761, 8.548], [9.572, 1.281, 6.908], [6.409, 10.69, 0.359], [2.979, 11.83, 6.705], [5.408, 7.903, 5.574], [1.415, 11.052, 9.883], [3.142, 0.262, 3.49], [3.278, 7.572, 8.592], [3.464, 2.896, 12.549], [5.455, 5.665, 10.71], [10.21, 11.707, 0.947], [3.928, 12.952, 11.97], [7.813, 4.876, 13.257], [13.264, 12.435, 13.115], [12.271, 3.103, 8.348], [9.62, 8.278, 0.227], [5.628, 0.925, 6.453], [4.048, 9.049, 11.95], [9.239, 11.112, 11.281], [8.632, 3.608, 10.143]]}}, "run_times": ["melt and quench on a learned NEP in LAMMPS, and an anneal on PET-MAD-S 1.6, 6 runs (100 atoms): 1,397 to 1,467 s each on 4 vCPUs (AMD EPYC).", "r²SCAN+rVV10 relaxation in VASP, 6 runs (100 atoms): 383 to 1,181 s each on 16 vCPUs (AMD EPYC, Intel Xeon).", "r²SCAN response to a field in VASP, 4 runs (100 atoms): 1,326 to 2,323 s each on 16 vCPUs (AMD EPYC, Intel Xeon).", "r²SCAN+rVV10 force constants in VASP, 4 runs (100 atoms): 348 to 622 s each on 16 vCPUs (AMD EPYC, Intel Xeon).", "r²SCAN+rVV10 elastic constants in VASP, 6 runs (100 atoms): 581 to 1,309 s each on 16 vCPUs (Intel Xeon).", "HSE06 levels in VASP, 4 runs (100 atoms): 147 to 205 s each on 16 vCPUs (AMD EPYC, Intel Xeon).", "r²SCAN optical spectrum in VASP, 4 runs (100 atoms): 354 to 462 s each on 16 vCPUs (AMD EPYC, Intel Xeon)."]}